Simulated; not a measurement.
{"defect": "a dangling bond on Ge, backed by two Ge and one Si", "passivant": "SH", "place": "0.5 Å into the Si₀.₂₅Ge₀.₇₅ from interface 2, relaxed Si₀.₂₅Ge₀.₇₅(001) under SiO₂", "stack": "SiO₂ on relaxed Si₀.₂₅Ge₀.₇₅(001)", "series": ["one dangling bond's passivants (at H109, a dangling bond on Ge, backed by two Ge and one Si) in a stack of SiO₂ on relaxed Si₀.₂₅Ge₀.₇₅(001), by the passivant", "SH on the dangling bonds in a stack of SiO₂ on relaxed Si₀.₂₅Ge₀.₇₅(001)"], "model": "The clean cell has 212 atoms and is 11.2 × 11.2 Å in the plane. It repeats 18 Å of Si₀.₂₅Ge₀.₇₅ and 12 Å of amorphous SiO₂, with no vacuum. In the plane the Si₀.₂₅Ge₀.₇₅ has r²SCAN's lattice constant (a = 5.611 Å). The alloy is ordered, but its atoms that bond to the film's anions are all Si, and those that bear H are Ge. Its band edges are those of a 16-atom cell of another order, which in r²SCAN lay within 0.06 eV (about 10% of the gap) of the mean of six random 64-atom ones. The film is one small, fully bonded network of about 2.2 g/cm³, which stands in for the glass. The channel's atoms with one, two and three bonds to O number 5, 2 and 1 at interface 1, and 4, 3 and 2 at interface 2. The cell has the bonds of a model of SiO₂ on relaxed Si₀.₅Ge₀.₅(001). That is one of 48 networks that were annealed by switching bonds under a model of springs, with four H atoms on chosen sorts of site. The learned potential PET-MAD relaxed the lowest, and r²SCAN chose among eight for a low energy, a clean gap, a small field in the channel and a usual density. The cell was aged until 47 anneals and pushes with PET-MAD proposed nothing that r²SCAN put 0.01 eV lower. r²SCAN then relaxed its atoms and its period. A real interface has many local structures, and this is only one. The alloy's order has two planes of pure Ge and two of half Ge in turn, which a trend with depth will follow.", "method": "Plane-wave PAW DFT in our DFT code, with waves that fade out about a cutoff of 510 eV and end at 561, the one k-point (¼, ¼, ¼) and 0.01 eV of Gaussian smearing. The meta-GGA r²SCAN and the screened hybrid HSE06 each relaxed all the atoms, at a fixed lattice. The learned potential PET-MAD, which knows no charge, relaxed 10 starts of the bare defect and 50 with the passivant, and proposed their forms. Rough neutral single points, and then the relaxed states' orbitals, suggested which charges could be stable with the Fermi level between about -1.6 and 2.5 eV on HSE06's scale below. No charge past ±4 was tried, nor past ±2 in a cell that differs from the clean one only by an O atom or an added H. r²SCAN relaxed the likeliest forms, and any that were built by rule, with the charge +1, 0 or −1 when bare and +2, +1 or 0 with the passivant. In each charge that the passivated one held, it also relaxed any new form among the lowest two that another learned potential found from those forms and 32 or more distortions. For the passivated defect that search had two rounds, whose starts and forms are counted together, repeats included. The second had more and other distortions, and handed up to twice as many forms to r²SCAN. HSE06 relaxed the lowest of them, and further starts. Each charge's lowest state was then solved again with a free spin and a search for lower electronic states. A charge counts only if it stays at the defect, and its periodic images are removed by this study's own solution of Komsa and Pasquarello's model for layered dielectrics. The single points are only of the charges that HSE06 holds. So small a cell can't show a shallow level. A layer's band edges are calculated apart, in the same functional on a k-mesh, and lined up by the potential at its inner atoms. They are the bulk material's, and lack a thin layer's confinement, though a monolayer's are those of the lone sheet. A crystal's have r²SCAN's shift from spin–orbit coupling, which nothing else has, and a glass's lie in the tails of its bands. No energy has vibrations or temperature.", "known_errors": "Against 10 measured activation energies of H₂'s reaction with dangling bonds and of the H's loss, with zero-point terms, HSE06 was 0.35 eV off on average (16% of their size). That missed our marks, but beat predicting no change between like cases. The others' mean misses were: HISS 0.36 eV (17%), r²SCAN 0.39 eV (18%). At the Si and Ge of a channel, its barriers counted from H₂ in the gas were on average 0.33 eV too low (21%), and its energies to free an H atom 0.48 eV too high (18%). Some of the measured barriers count from H₂ dissolved in the oxide, which could move that first error by 0.1 eV (6%) either way. Those are all in Si, SiGe, SiC or SiO₂, and no other material's, passivant's or step's energy was checked. r²SCAN's anharmonic X–H stretches were on average 2.6% from 12 measured ones, some of them on free surfaces. That failed our check, as it did no better between like cases than predicting no change. Against 10 measured levels of dangling bonds at Si and SiC under SiO₂, HSE06 was 0.58 eV off on average (28% of the gap). That failed our check, as it did no better between like cases than predicting no change. On Si its +1/0 levels were on average 0.31 eV too low (28%), and its 0/−1 levels 0.13 eV too high (12%). On SiC those of a C adatom over a second-layer C, which may not be the measured centre, were 2.01 eV too high (62%). Against 46 measured levels of main-group defects in bulk crystals, placed in the middle of such stacks' channels, HSE06 gave a value for 43, and was 0.13 eV off on average (7% of the gap). That missed our marks, but beat predicting no change between like cases. Against 24 measured levels of transition metals placed likewise, HSE06 was 0.18 eV off on average (13% of the gap). That passed our check. Against 9 measured levels in insulators, which are less surely assigned, HSE06 gave a value for 7, and was 0.54 eV off on average (8% of the insulator's calculated gap), mostly too low. That missed our marks, but beat predicting no change between like cases. Against 36 measured valence offsets at insulators, HSE06 was 0.73 eV off on average (36% of their size), mostly too low. That missed our marks, but beat predicting no change between like cases. HSE06's isotropic hyperfine couplings were a median of 22% from 9 measured ones. That missed our marks, but beat predicting no change between like cases. This stack's HSE06 barrier for electrons from Si₀.₂₅Ge₀.₇₅ into amorphous SiO₂, as a mean over its interfaces, is 0.81 eV (26%) under one laboratory's measurement. A 4×4 k-mesh moved r²SCAN's formation energies of seven defects by up to 0.03 eV (about 1%) in a stack on Si that is 12 Å wide, and a Si vacancy's by 0.18 eV (about 5%) in one of 11 Å. The search for forms had one round unless the method says two, and it can miss a lower one, above all in a glass. After one round, a harder search put some charge over 0.1 eV lower in r²SCAN in 18 of 70 random defects, by 0.55 eV on average (19% of those formation energies) and up to 1.3. After two, a third round did so in 8 of 50 others, by 0.47 eV on average (23% of those formation energies) and up to 1.0. A state with fewer than two unpaired electrons had our DFT code's light search for lower electronic states, and its standard one lowered none of 180 such states. In 139 defects, VASP's r²SCAN levels on the same structures differed by 0.02 eV on average (0.8% of the first layer's HSE06 gap). In 73 cases drawn at random, a wider search from another seed found a passivated form over 0.1 eV lower in r²SCAN for 21, by up to 3.44 eV (74% of its binding energy). In 69 cases, VASP's r²SCAN binding energy on the same structures differed by 0.03 eV on average (0.5%).", "notes": ["The stack was built round an H atom at this site, so a larger passivant may have less room than one that was there as the insulator grew.", "In each charge the search preferred forms in which the passivant stays as a cap on that atom. One with other bonds can be lower.", "In HSE06 the passivant isn't only a cap, as it also bonds to other atoms: in charge +2 and +1, Si4. Such a charge's energies aren't those of one bond.", "At a level outside the gap of Si₀.₂₅Ge₀.₇₅, one of the two charges would in time give its carrier to those bands. It stays at the defect here, since this thin cell's gap is wider or its own atoms hold it.", "With the passivant: In HSE06's charge +1 the defect's rebonding has left Ge5 short of a bond, about 6 Å away and 0.7 Å into the Si₀.₂₅Ge₀.₇₅ from interface 2, relaxed Si₀.₂₅Ge₀.₇₅(001) under SiO₂. In charge +1 an unpaired electron is centred there. A carrier on such an atom counts as staying at the defect, but the place given and the model of the images don't follow it there. ", "With the passivant: The defect may have further levels in its own layer's wider gap, since a charge whose orbital lies in the bands of Si₀.₂₅Ge₀.₇₅ can't be kept on it here.", "With the passivant: In charge +2 it lies 0.6 Å into the amorphous SiO₂ from interface 2, relaxed Si₀.₂₅Ge₀.₇₅(001) under SiO₂.", "With the passivant: In charge +1 it lies 0.6 Å into the amorphous SiO₂ from interface 2, relaxed Si₀.₂₅Ge₀.₇₅(001) under SiO₂.", "With the passivant: In charge 0 it lies 0.6 Å into the amorphous SiO₂ from interface 2, relaxed Si₀.₂₅Ge₀.₇₅(001) under SiO₂."], "conventions": "Edges, levels and orbitals count from each functional's own valence edge of Si₀.₂₅Ge₀.₇₅, where that layer comes nearest to the bare defect. A built-in field makes that edge vary with depth, which moves any energy that changes the charge. A binding energy is what it takes to remove the passivant, and a reaction energy is negative where passivation gives energy off. A solid element has its r²SCAN structure, a dense k-mesh, and no spin unless it's Cr, Mn, Fe, Co or Ni. An energy at an edge or at mid-gap has the Fermi level there in Si₀.₂₅Ge₀.₇₅, and each defect in its lowest held charge. Atoms keep their numbers in the clean stack, added ones follow those, and z runs across the layers. Each near atom is at its periodic image nearest the defect, so a bond may cross the cell's edge. An IAO charge is an atom's charge in our DFT code's intrinsic atomic orbitals.", "band_edges_eV": {"HSE06": {"Si₀.₂₅Ge₀.₇₅": {"valence": 0.0, "conduction": 0.83}, "amorphous SiO₂": {"valence": -4.38, "conduction": 3.09}}, "HISS": {"Si₀.₂₅Ge₀.₇₅": {"valence": 0.0, "conduction": 1.11}, "amorphous SiO₂": {"valence": -4.92, "conduction": 3.62}}, "TASK": {"Si₀.₂₅Ge₀.₇₅": {"valence": 0.0, "conduction": 0.82}, "amorphous SiO₂": {"valence": -4.14, "conduction": 4.36}}, "r²SCAN": {"Si₀.₂₅Ge₀.₇₅": {"valence": 0.0, "conduction": 0.48}, "amorphous SiO₂": {"valence": -3.74, "conduction": 2.62}}, "G₀W₀ from HSE06, in the bulk crystal, on HSE06's scale, with no like correction to the defect's levels": {"known_error": "G₀W₀'s edges aren't shown to be better than the hybrids'. It has no vertex terms or vibrations, its gap of Si is 1.41 eV, or 26% over the 1.12 measured at room temperature, and a start from r²SCAN made seven crystals' gaps 6 to 15% narrower.", "Si₀.₂₅Ge₀.₇₅": {"valence": -0.53, "conduction": 0.48}}}, "binding_energy_eV": {"against a free SH radical": {"with both in charge +1": {"HSE06": 1.7, "HISS": 1.86, "r²SCAN": 1.88}, "with both in charge 0": {"HSE06": 2.36, "HISS": 2.43, "r²SCAN": 2.52}, "at the valence edge": {"HSE06": 2.36, "HISS": 2.43, "r²SCAN": 2.31}, "at mid-gap": {"HSE06": 1.95, "HISS": 2.17, "r²SCAN": 2.08}, "at the conduction edge": {"HSE06": 1.54, "HISS": 1.62, "r²SCAN": 1.84}}}, "reaction_energy_at_mid-gap_eV": {"exchanging atoms with orthorhombic S₈ and H₂ molecules": {"HSE06": -0.61, "HISS": -0.94}, "from H₂S, giving off 1/2 H₂": {"HSE06": -0.18, "HISS": -0.44, "r²SCAN": -0.35}}, "effect on the gap of Si₀.₂₅Ge₀.₇₅": {"bare, it has a deep level in the gap; with the passivant, it is neutral across the gap": ["HSE06", "HISS"], "bare, it has the charge −1 across the gap, as a fixed charge or an ionised acceptor; with the passivant, it is neutral across the gap": ["TASK", "r²SCAN"]}, "lowest_held_charges_as_the_Fermi_level_rises_through_that_gap": {"bare": {"HSE06": ["0", "−1"], "HISS": ["0", "−1"], "TASK": ["−1"], "r²SCAN": ["−1"]}, "passivated": {"HSE06": ["0"], "HISS": ["0"], "TASK": ["0"], "r²SCAN": ["0"]}}, "charge_transition_levels_eV": {"bare": {"+1/0": {"HISS": -0.44, "TASK": -0.92, "r²SCAN": -0.72}, "0/−1": {"HSE06": 0.01, "HISS": 0.3, "TASK": -0.16, "r²SCAN": -0.2}}, "passivated": {"+2/+1, which are never the lowest together in HSE06": {"HISS": -0.08}, "+2/0": {"r²SCAN": -0.87}, "+1/0, which are never the lowest together in HSE06": {"HSE06": -1.19, "HISS": -1.01, "TASK": -1.68, "r²SCAN": -1.36}}}, "agreement_of_the_functionals": {"spread_of_the_binding_energy_at_mid-gap": "0.22 eV, or 11% of HSE06's binding energy", "all_give_the_reaction_with_the_elements_one_sign": true}, "bare_at_mid-gap_in_HSE06": [{"charge": "−1", "net_spin_moment_mu_B": 0, "atoms": [{"atom": "Ge3", "bonds_angstrom": {"Si108": 2.399, "Ge12": 2.517, "Ge11": 2.541}, "bond_angles_degrees": [87.2, 96.8, 100.3], "iao_charge": -0.26, "iao_charge_in_the_clean_stack": -0.01}], "largest_move_of_a_host_atom_angstrom": {"within 5 Å": 0.47, "beyond": 0.1}, "localised_orbitals": [{"eV": -0.39, "spin": "both", "filling": 1.0, "share_on_the_near_atoms": 0.49, "largest_shares": {"Ge3": 0.27, "Ge12": 0.07, "Ge17": 0.05}}], "included_correction_for_periodic_images_eV": 0.05}], "passivated_in_HSE06": [{"charge": "+2", "net_spin_moment_mu_B": 0, "atoms": [{"atom": "S213", "bonds_angstrom": {"H214": 1.347, "Si4": 2.218, "Ge3": 2.373}, "bond_angles_degrees": [96.0, 99.2, 123.6], "iao_charge": -0.1}, {"atom": "H214", "bonds_angstrom": {"S213": 1.347}}, {"atom": "Ge3", "bonds_angstrom": {"S213": 2.373, "Si108": 2.383, "Ge12": 2.445, "Ge11": 2.47}, "bond_angles_degrees": [93.5, 102.2, 104.3, 111.3, 122.8, 123.9], "iao_charge": 0.06, "iao_charge_in_the_clean_stack": -0.01}, {"atom": "Si4", "bonds_angstrom": {"O110": 1.596, "O111": 1.597, "O191": 1.615, "S213": 2.218}, "bond_angles_degrees": [102.7, 102.9, 107.3, 110.9, 114.6, 117.4], "iao_charge": 1.64, "iao_charge_in_the_clean_stack": 1.47}, {"atom": "Ge5", "bonds_angstrom": {"H112": 1.533, "O157": 2.155, "Ge13": 2.431, "Ge14": 2.472}, "bond_angles_degrees": [92.1, 99.3, 109.7, 114.9, 116.9, 121.1], "iao_charge": 0.43, "iao_charge_in_the_clean_stack": -0.03}], "new_bonds_angstrom": {"Ge3–S213": 2.37, "Si4–S213": 2.22, "Ge5–O157": 2.15, "S213–H214": 1.35}, "broken_bonds_angstrom": {"Si4–Ge5": 4.55}, "largest_move_of_a_host_atom_angstrom": {"within 5 Å": 1.13, "beyond": 0.99}, "included_correction_for_periodic_images_eV": 0.19}, {"charge": "+1", "net_spin_moment_mu_B": 1, "atoms": [{"atom": "S213", "bonds_angstrom": {"H214": 1.344, "Si4": 2.211, "Ge3": 2.363}, "bond_angles_degrees": [96.1, 96.5, 123.3], "iao_charge": -0.1}, {"atom": "H214", "bonds_angstrom": {"S213": 1.344}, "iao_charge": 0.16}, {"atom": "Ge3", "bonds_angstrom": {"Si108": 2.357, "S213": 2.363, "Ge12": 2.443, "Ge11": 2.477}, "bond_angles_degrees": [96.3, 99.9, 102.7, 112.9, 122.7, 123.3], "iao_charge": 0.07, "iao_charge_in_the_clean_stack": -0.01}, {"atom": "Ge5", "bonds_angstrom": {"H112": 1.534, "Ge14": 2.416, "Ge13": 2.421}, "bond_angles_degrees": [108.6, 116.0, 120.5], "iao_charge": 0.08, "iao_charge_in_the_clean_stack": -0.03}, {"atom": "Si4", "bonds_angstrom": {"O111": 1.593, "O110": 1.595, "O191": 1.622, "S213": 2.211}, "bond_angles_degrees": [100.8, 101.7, 109.1, 109.9, 116.3, 117.3], "iao_charge": 1.63, "iao_charge_in_the_clean_stack": 1.47}], "new_bonds_angstrom": {"Ge3–S213": 2.36, "Si4–S213": 2.21, "S213–H214": 1.34}, "broken_bonds_angstrom": {"Si4–Ge5": 3.76}, "largest_move_of_a_host_atom_angstrom": {"within 5 Å": 1.07, "beyond": 0.28}, "hirshfeld_spins": {"Ge5": 0.56}, "hyperfine_couplings_MHz": [{"atom": "Ge5", "isotope": "Ge-73", "isotropic": -142.0, "principal_values": [-199.7, -113.9, -112.2]}, {"atom": "H112", "isotope": "H-1", "isotropic": 49.4, "principal_values": [42.2, 51.0, 55.1]}, {"atom": "Ge13", "isotope": "Ge-73", "isotropic": -14.4, "principal_values": [-17.3, -13.5, -12.3]}, {"atom": "Ge21", "isotope": "Ge-73", "isotropic": -12.4, "principal_values": [-16.5, -10.4, -10.2]}], "localised_orbitals": [{"eV": 0.59, "spin": "down", "filling": 0.0, "share_on_the_near_atoms": 0.6, "largest_shares": {"Ge5": 0.31, "Ge13": 0.06, "H112": 0.06, "Ge14": 0.05}}], "included_correction_for_periodic_images_eV": 0.06}, {"charge": "0", "net_spin_moment_mu_B": 0, "atoms": [{"atom": "S213", "bonds_angstrom": {"H214": 1.34, "Ge3": 2.233}, "bond_angles_degrees": [90.6], "iao_charge": -0.26}, {"atom": "H214", "bonds_angstrom": {"S213": 1.34}, "iao_charge": 0.13}, {"atom": "Ge3", "bonds_angstrom": {"S213": 2.233, "Si108": 2.327, "Ge12": 2.435, "Ge11": 2.49}, "bond_angles_degrees": [96.3, 99.9, 107.3, 109.2, 121.2, 124.8], "iao_charge": 0.09, "iao_charge_in_the_clean_stack": -0.01}], "new_bonds_angstrom": {"Ge3–S213": 2.23, "S213–H214": 1.34}, "largest_move_of_a_host_atom_angstrom": {"within 5 Å": 0.24, "beyond": 0.08}, "included_correction_for_periodic_images_eV": 0.0, "near_atoms_angstrom": {"S213": [0.71, 0.49, -0.04], "H214": [0.31, -0.23, -1.1], "Ge3": [-1.02, -0.26], "Si108": [-2.6, -1.06, -0.36], "Ge12": [0.26, -1.77, 2.56], "O200": [-2.03, 2.1, -1.25], "O211": [-2.15, -2.04, -1.57], "O194": [2.35, -1.41, -2.14], "O177": [0.24, 2.4, -2.59], "O168": [1.81, -3.09, -0.22], "O111": [2.97, 1.91, 1.12], "O172": [-3.58, 0.05, -1.03], "Ge11": [-2.48, 1.16, 2.57], "O110": [1.01, 3.59, 1.09], "O163": [-3.41, -1.94, 0.71], "O210": [2.54, 1.06, -3.02], "O191": [2.38, 3.09, -1.24], "Si118": [1.85, 2.51, -2.68], "Si4": [2.46, 3.27, 0.4], "Si125": [2.52, -0.5, -3.46], "O149": [1.26, -0.71, -4.45]}}], "hydrogen's_vibrations_in_r²SCAN": {"charge": "0", "stretches_with_only_that_bond's_atoms_moving_per_cm": [{"bond": "S213–H214", "length_angstrom": 1.342, "with_H": {"harmonic": 2685, "anharmonic_fundamental": 2590}, "with_D": {"harmonic": 1928, "anharmonic_fundamental": 1879}}]}, "higher_forms_with_the_passivant": {"charge +2": {"r²SCAN": [{"eV_higher": 0.99, "net_spin_moment_mu_B": 0, "new_bonds_angstrom": {"Ge3–S213": 2.23, "Si7–O111": 1.66, "S213–H214": 1.34}, "broken_bonds_angstrom": {"Si4–O111": 3.51}}]}, "charge 0": {"r²SCAN": [{"eV_higher": 0.49, "net_spin_moment_mu_B": 0, "new_bonds_angstrom": {"Ge3–S213": 2.24, "Si4–Si15": 2.47, "Si7–O111": 1.63, "S213–H214": 1.34}, "broken_bonds_angstrom": {"Si4–O111": 3.11, "Si7–Si15": 3.0}}]}}, "run_times": ["r²SCAN relaxation in our DFT code, 6 runs (211 to 212 atoms): 55 to 178 s each on 16 vCPUs (AMD EPYC).", "search of the defect's forms with the learned potential PET-MAD, 3 runs (211 to 213 atoms): 161 to 364 s each on 16 vCPUs (AMD EPYC).", "r²SCAN single point with a search for lower states in our DFT code, 4 runs (211 to 212 atoms): 139 to 419 s each on 16 vCPUs (AMD EPYC).", "r²SCAN rough single points on the proposed forms in our DFT code, 4 runs (211 to 213 atoms): 39 to 89 s each on 16 vCPUs (AMD EPYC, Intel Xeon 6975P-C).", "HSE06 relaxation in our DFT code (212 atoms): 328 s on 16 vCPUs (AMD EPYC).", "HSE06 single point with a search for lower states in our DFT code, 4 runs (211 to 212 atoms): 36 to 41 s each on one H200.", "HSE06 relaxation in our DFT code, 3 runs (211 atoms): 19 to 26 s each on one H200.", "HISS single point with a search for lower states in our DFT code, 2 runs (211 atoms): 52 to 66 s each on one H200.", "HISS single point with a search for lower states in our DFT code, 5 runs (211 to 213 atoms): 56 to 89 s each on one H100.", "TASK single point with a search for lower states in our DFT code, 4 runs (211 to 212 atoms): 135 to 257 s each on 16 vCPUs (AMD EPYC).", "r²SCAN relaxation in our DFT code, 13 runs (212 to 213 atoms): 13 to 35 s each on one H100.", "relaxations with a learned potential, and not DFT, 3 runs (213 atoms): 7 to 13 s each on one shared H100.", "r²SCAN single point with a search for lower states in our DFT code, 3 runs (213 atoms): 12 to 17 s each on one H100.", "HSE06 relaxation in our DFT code, 3 runs (213 atoms): 24 to 39 s each on one H100.", "HSE06 single point with a search for lower states in our DFT code, 3 runs (213 atoms): 38 to 54 s each on one H100.", "TASK single point with a search for lower states in our DFT code, 3 runs (213 atoms): 13 to 19 s each on one H100.", "r²SCAN displacements of hydrogen in our DFT code (213 atoms): 568 s on 16 vCPUs (Intel Xeon Platinum 8488C)."]}